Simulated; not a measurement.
{"formula": "Ag3Mn(IO3)6", "space_group": "P-1", "property": "electric field gradients and quadrupole couplings", "method": {"name": "r²SCAN", "program": "dft", "known_error": "In our tests on 74 crystals, none a known magnet or with a U, 83 quadrupole couplings lay typically 10% from the measured ones, but small ones can be far off, and in four salts with nearly degenerate d orbitals Fe's Mössbauer splittings were mostly 1.6 to 3 times too large."}, "notes": ["The gradients are for atoms at rest. Vzz is the tensor's principal value of largest size. A coupling is the size of eQVzz/h, for the isotope's tabulated quadrupole moment Q (Stone, IAEA, INDC(NDS)-0833, 2021). A site's number counts its element's sites in the structure's order.", "Spin–orbit coupling is left out, which can move the gradients at and beside I. In our tests it moved some heavy elements' by next to nothing, and Bi's in Bi₂Se₃ by over half.", "The gradients are those of the magnetic state, whose order, uneven filling of the orbitals or slight distortion can give a site a gradient or an asymmetry that the structure's symmetry forbids. Where it makes a site's atoms differ, the largest is given. An NQR line leaves out the hyperfine field of that order, which would split it.", "The remaining notes are on the crystal's structure and ground state.", "r²SCAN can choose the wrong magnetic order, or give one to a crystal that really has none."], "caution": "The crystal's structure or ground state is in some doubt; see the notes after the results.", "structure": {"cell": {"a": 6.612, "b": 6.886, "c": 10.017, "alpha": 73.5, "beta": 72.42, "gamma": 81.81}, "sites": [["Ag", "1a", 0, 0, 0], ["Ag", "2i", 0.4274, 0.0394, 0.2037], ["Mn", "1h", 0.5, 0.5, 0.5], ["I", "2i", 0.1312, 0.5467, 0.2972], ["I", "2i", 0.1978, 0.9709, 0.602], ["I", "2i", 0.2774, 0.428, 0.8877], ["O", "2i", 0.0007, 0.6296, 0.0863], ["O", "2i", 0.0372, 0.1628, 0.3679], ["O", "2i", 0.1512, 0.8182, 0.2552], ["O", "2i", 0.2449, 0.4627, 0.4575], ["O", "2i", 0.2541, 0.8563, 0.7764], ["O", "2i", 0.349, 0.1693, 0.9715], ["O", "2i", 0.3504, 0.399, 0.7003], ["O", "2i", 0.3672, 0.472, 0.1665], ["O", "2i", 0.398, 0.8266, 0.4903]], "relaxed_in": "r²SCAN", "starting_structure": "a measured one from the Crystallography Open Database"}, "values": {"sites": {"Ag1": {"Vzz_1e21_V_per_m2": -5.38, "asymmetry": 0.34}, "Ag2": {"Vzz_1e21_V_per_m2": -5.23, "asymmetry": 0.71}, "Mn": {"Vzz_1e21_V_per_m2": -3.1, "asymmetry": 0.43, "isotope": "55Mn", "quadrupole_coupling_size_MHz": 24.7, "highest_NQR_line_MHz": 7.18}, "I1": {"Vzz_1e21_V_per_m2": -56.9, "asymmetry": 0.38, "Vzz_axis": "at 56° to its shortest bond (to O)", "isotope": "127I", "quadrupole_coupling_size_MHz": 947, "highest_NQR_line_MHz": 277}, "I2": {"Vzz_1e21_V_per_m2": -54.8, "asymmetry": 0.06, "Vzz_axis": "at 60° to its shortest bond (to O)", "isotope": "127I", "quadrupole_coupling_size_MHz": 912, "highest_NQR_line_MHz": 273}, "I3": {"Vzz_1e21_V_per_m2": -51.2, "asymmetry": 0.33, "Vzz_axis": "at 46° to its shortest bond (to O)", "isotope": "127I", "quadrupole_coupling_size_MHz": 851, "highest_NQR_line_MHz": 250}, "O1": {"Vzz_1e21_V_per_m2": 11.5, "asymmetry": 0.42, "isotope": "17O", "quadrupole_coupling_size_MHz": 7.1, "highest_NQR_line_MHz": 2.06}, "O2": {"Vzz_1e21_V_per_m2": 15.0, "asymmetry": 0.08, "isotope": "17O", "quadrupole_coupling_size_MHz": 9.3, "highest_NQR_line_MHz": 2.79}, "O3": {"Vzz_1e21_V_per_m2": 14.1, "asymmetry": 0.19, "isotope": "17O", "quadrupole_coupling_size_MHz": 8.76, "highest_NQR_line_MHz": 2.61}, "O4": {"Vzz_1e21_V_per_m2": 12.7, "asymmetry": 0.34, "isotope": "17O", "quadrupole_coupling_size_MHz": 7.88, "highest_NQR_line_MHz": 2.31}, "O5": {"Vzz_1e21_V_per_m2": 13.4, "asymmetry": 0.15, "isotope": "17O", "quadrupole_coupling_size_MHz": 8.29, "highest_NQR_line_MHz": 2.47}, "O6": {"Vzz_1e21_V_per_m2": 14.1, "asymmetry": 0.26, "isotope": "17O", "quadrupole_coupling_size_MHz": 8.75, "highest_NQR_line_MHz": 2.59}, "O7": {"Vzz_1e21_V_per_m2": 15.0, "asymmetry": 0.2, "isotope": "17O", "quadrupole_coupling_size_MHz": 9.27, "highest_NQR_line_MHz": 2.76}, "O8": {"Vzz_1e21_V_per_m2": 14.7, "asymmetry": 0.28, "isotope": "17O", "quadrupole_coupling_size_MHz": 9.11, "highest_NQR_line_MHz": 2.69}, "O9": {"Vzz_1e21_V_per_m2": 14.2, "asymmetry": 0.16, "isotope": "17O", "quadrupole_coupling_size_MHz": 8.78, "highest_NQR_line_MHz": 2.62}}}, "ground_state": {"method": "r²SCAN", "program": "dft", "energy_above_hull_meV_per_atom": 10, "magnetic_order": "ferromagnetic", "kind_of_order_is_decided_in_this_method": false}, "notes_on_the_results": {"notes": ["By Löwdin's projections, I1's p orbital along the axis of Vzz holds 1.15 electrons, and the two across it 0.84 each on average; I2's p orbital along the axis of Vzz holds 1.18 electrons, and the two across it 0.85 each on average; I3's p orbital along the axis of Vzz holds 1.10 electrons, and the two across it 0.86 each on average. These counts move charge from anions to cations, so they compare only between sites with like neighbours, and to about 0.03 electron. In our tests such counts followed large changes of a gradient, but not always those of about 10%.", "The remaining notes are on the crystal's structure and ground state.", "The magnetic order is undecided, since the lowest states are too close to rank with confidence.", "Without a U, the gap in r²SCAN of a compound with moments on an open d shell can be several times too narrow."]}, "run_times": {"this_property": ["r²SCAN single point with electric field gradients (28 atoms, 120 k-points, spin-polarised): 1.9 min on 16 vCPUs (AMD EPYC).", "r²SCAN single point (28 atoms, 120 k-points, spin-polarised): 2.1 min on 16 vCPUs (AMD EPYC).", "Together these used 63 vCPU-minutes."]}}